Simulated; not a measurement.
{"formula": "Y2TiO5", "space_group": "Pnma", "property": "point defect", "of": {"defect": "Nb on Ti's site"}, "method": {"name": "DD-RSH-CAM supercell at one k-point, with the atoms held where r²SCAN left them after a search in PBEsol, and corrected for its size", "program": "VASP 6.6.1, with our DFT code for the band gap and the permittivities, and pydefect 0.10.1 for the correction", "known_error": "Seventeen donors' levels were 0.19 eV from measured ones on average, but the six deeper than 0.1 eV were 0.4 off and the worst 1.7."}, "notes": ["Charges from +1 to −1 were calculated, in a supercell of 96 atoms whose images lie 10.3 Å apart. There, at one mean-value k-point, away from Γ, VASP relaxed nine defect structures with PBEsol, and then, with r²SCAN, the best at each charge that the defect held. A relaxation stops, often at its first step in the second functional, once it is predicted to gain under 4 meV more in the first or 8 meV in the second, and that gain is counted. One that runs out of steps may have up to 50 meV left. The size correction (after Kumagai and Oba) uses a static permittivity of 12.9 to 17.0 by axis.", "VASP then ran DD-RSH-CAM on three of the defect's structures and on the perfect cell, with the atoms held. Those are the states that were stable in r²SCAN or might become so, and the hybrid hasn't tested any other charge. The valence-band top is the perfect cell's highest level, moved by r²SCAN's step from its k-point to the true top, and the gap of 6.9 eV is DD-RSH-CAM's by our DFT code. DD-RSH-CAM's share of exact exchange falls from 100% at short range to 24% at long range, which is the inverse of the crystal's electronic permittivity, and is half way between at 0.3 Å. Where a band edge is made of d levels whose shell isn't full, DD-RSH-CAM's gap can be far too wide: by 1 to 3 eV in the monoxides from MnO to NiO (Liu et al., 2020, J. Phys.: Condens. Matter 32, 015502). In our tests it is 0.7 eV too wide in TiO₂, whose shell is empty, and in LiCoO₂, whose cobalt has no moment, it is 6.5 eV where HSE06 gives 4.2.", "Where Nb has a partly filled d or f shell, its levels are less sure, since its structures and spins are r²SCAN's, and a hybrid too can misplace such a shell.", "Only the nearest neighbours are listed, so longer bonds may be left out.", "The remaining notes are on the crystal's structure and ground state.", "In a wide-gap oxide of Ti, V, Nb, Ta, Mo or W, the gap in r²SCAN is typically 0 to 15% below the measured edge of absorption, by our tests."], "caution": "Some of these results are doubtful; see the notes after them.", "values": {"host_band_gap_eV": 6.91, "stable_charges": [1, 0, -1], "transition_levels": [{"charges": "+1/0", "above_valence_band_eV": 4.88, "below_conduction_band_eV": 2.03}, {"charges": "0/-1", "above_valence_band_eV": 6.24, "below_conduction_band_eV": 0.67}]}, "structure": {"cell": {"a": 10.34, "b": 3.687, "c": 11.242}, "sites": [["Y", "4c", 0.1158, 0.25, 0.2232], ["Y", "4c", 0.1363, 0.25, 0.5563], ["Ti", "4c", 0.1735, 0.25, 0.8809], ["O", "4c", 0.0063, 0.25, 0.846], ["O", "4c", 0.2248, 0.25, 0.0429], ["O", "4c", 0.256, 0.25, 0.7299], ["O", "4c", 0.2653, 0.25, 0.3836], ["O", "4c", 0.4944, 0.25, 0.1052]], "relaxed_in": "r²SCAN", "starting_structure": "a calculated one from the Materials Project"}, "ground_state": {"method": "r²SCAN", "program": "our DFT code", "energy_above_hull_meV_per_atom": 0, "magnetic_order": "none"}, "notes_on_the_results": {"notes": ["As the Fermi level rises through the gap, the defect's charge goes from +1 to 0, then −1. (+1/0) lies 4.88 eV above the valence-band top and 2.03 eV below the conduction-band bottom. (0/−1) lies 6.24 eV above the valence-band top and 0.67 eV below the conduction-band bottom.", "Counting from the valence-band top, the study from r²SCAN's energies, in HSE06's gap of 5.2 eV, has (+1/0) at 4.17 eV; (0/−1) at 4.87 eV. That puts (+1/0) 1.02 eV and (0/−1) 0.32 eV below HSE06's conduction-band bottom.", "At a charge of +1, it has 5 O at 1.84 to 1.96 Å, where Ti had 5 O at 1.77 to 1.95 Å. At a charge of 0, with one unpaired electron and 88% of the atoms' spin on one Nb, it has 5 O at 1.85 to 2.03 Å, where Ti had 5 O at 1.77 to 1.95 Å. At a charge of −1, it has 5 O at 1.93 to 2.26 Å, where Ti had 5 O at 1.77 to 1.95 Å, and lies 0.3 Å off the site.", "At a charge of 0, DD-RSH-CAM leaves a force of 0.8 eV/Å, net of any in the perfect cell, on an atom, so that state might gain up to some tenths of an eV by relaxing.", "In the study in r²SCAN, the last electron at a charge of −1 is bound hardly more deeply, if at all, than one that traps itself in the perfect crystal, which gains 0.62 eV with its self-interaction avoided. So it may belong or pass to the host, and that charge may not be stable."]}, "run_times": {"this_property": ["Our DFT code, r²SCAN DFPT permittivity and Born charges with their ground state (32 atoms, 24 k-points, further k-points of its own for the field's response): 17 s on 16 vCPUs (AMD EPYC).", "Our DFT code, RPA@r²SCAN dielectric matrix at one q-point with its ground state (32 atoms, 3 k-points, 1,788 empty bands, 150 eV screening cutoff): 65 s on 16 vCPUs (AMD EPYC).", "Our DFT code, DD-RSH-CAM single point (32 atoms, 12 k-points): 1.8 min on 16 vCPUs (AMD EPYC).", "Our DFT code, DD-RSH-CAM's screened stand-in single point with band energies (32 atoms, 12 k-points, bands at 3 k-points): 2.7 min on 16 vCPUs (AMD EPYC).", "Our DFT code, r²SCAN single point (32 atoms, 24 k-points): 18 s on 4 vCPUs (AMD EPYC).", "Our DFT code, HSE06 single point with band energies (32 atoms, 12 k-points, bands at 3 k-points): 1.8 min on 16 vCPUs (AMD EPYC).", "Our DFT code, r²SCAN single point with band energies (32 atoms, 48 k-points, bands at 4 k-points): 40 s on 4 vCPUs (AMD EPYC).", "Our DFT code, r²SCAN DFPT Γ-point phonons, permittivity and Born charges with their ground state (32 atoms, 24 k-points, further k-points of its own for the field's response): 83 s on 16 vCPUs (AMD EPYC).", "pydefect, finite-size charge corrections, 10 runs: 2 to 3 s each on 4 vCPUs, summing to 29 s.", "Its runs, timed or not, include those on the perfect crystal, and the semilocal search for the defect's structures."]}}